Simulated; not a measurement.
{"material": "Pd(111) on SnO₂(110) (rutile structure)", "family": "metal films on oxides and halides", "design": {"metal": "Pd(111)", "substrate": "SnO2(110)"}, "interface": "Pd(111) on SnO₂(110) (rutile structure)", "metal_structure": "fcc", "model": "A clean film on a clean face, at 0 K. It is strained to a common cell with at least six of its atoms to a layer, and never to a smaller one or a multiple of that, even where the two lattices match, so it usually meets the face at many different sites. The work of adhesion is the work to part them, or twice the metal's surface energy if that is less. The contact angle follows from it by the Young–Dupré equation.", "method": "r²SCAN+rVV10 with PAW at 450 eV, in the DFT code. The learned potential PET-MAD searched for the face's reconstruction and the film's placing, and DFT relaxed the lowest that it found, with the ceramic's lower half held and the film's outer layers rigid. There is no dipole correction. Each material's crystal and surface energy, and an insulator's band edges, were calculated once beforehand, and aren't among this design's timed runs.", "check_against_measurements": {"summary": "The work of adhesion was compared with published wetting, mostly read at second hand (Harding 1970, Ogino 1973, Li 1992, Gladkikh 2015, and others). Nearly all is of liquid drops, whose works were divided by 0.78, the median ratio of the liquids' measured tensions to the calculated surface energies. On 46 pairs, changes were 0.73 J/m² off, against 0.84 for predicting none, but changes of substrate alone were no better than predicting none, and Fe, Co and Ni on silica came out about 1 J/m² too low. So the least change is supported only for a change of metal. A single contact angle, fitted to all pairs, does better, at 0.60. Pairs that reacted in the laboratory were left out, though some are allowed here, such as Ti on MgO. The angle was not scored, and the height and the barrier are unchecked. Three pairs that were found later, on Y₂O₃ and BaTiO₃, were missed by 0.4 to 0.6 J/m², and leave those figures nearly as they are. Only 16 of the listed crystals were compared, so the rest are unchecked, as are films of Sb, Bi and compounds.", "properties": {"work of adhesion": {"bar": "missed, with an error in a change of 0.73 J/m² where at most 0.45 was allowed, and 73% of signs right where 80% were needed", "least_change_taken_as_resolved": "0.8 J/m²"}}, "failed": {"a work of adhesion's change between two substrates": "an error in a change of 0.68 J/m², against a bar of 0.45 and 0.60 for predicting no change"}}, "warnings": ["A barrier below about 1 eV may be no barrier at all, since r²SCAN's Fermi level stops near its own conduction edge, which lies up to 0.8 eV below HSE06's."], "work_of_adhesion_J_per_m2": 1.66, "work_to_part_J_per_m2": 1.66, "work_to_part_before_sides_relax_J_per_m2": 2.3, "work_to_part_by_PET_MAD_J_per_m2": 1.14, "contact_angle_degrees": 97, "metal_surface_energy_J_per_m2": 1.89, "ceramic_surface_energy_mean_of_both_faces_J_per_m2": 1.61, "first_layer_above_highest_ceramic_atom_angstrom": 1.72, "first_layer_to_nearest_ceramic_atom": {"Pd–O": {"least_angstrom": 1.98, "mean_angstrom": 2.68}, "Pd–Sn": {"least_angstrom": 2.71, "mean_angstrom": 3.24}}, "area_angstrom2": 64.4, "film_principal_strains": [0.0219, -0.0393], "angle_as_laid_between_film_shortest_in_plane_bond_and_face_shortest_repeat_degrees": 14.7, "k_mesh": [4, 3, 1], "electron_barrier_with_HSE06_edges_eV": 0.32, "ceramic_HSE06_gap_on_its_mesh_eV": 2.92, "barrier_range_over_the_middle_atoms_eV": 1.33, "barrier_definition": "The bulk's HSE06 conduction edge, lined up on the electrostatic potential at the slab's middle atoms, less the slab's r²SCAN+rVV10 Fermi level. The range is the span of those atoms' line-ups. That span is between single sites of a thin, relaxed slab, and isn't the mean's error. In 101 test designs the innermost atoms alone moved the mean by at most about 0.25 eV.", "bulk_HSE06_and_r2SCAN_edges_seconds_on_16_CPUs": 33, "structure_relaxed_by_PET_MAD": {"cell_angstrom": [[-6.712, 3.197, 0.0], [-6.712, -6.395, 0.0], [0.0, 0.0, 28.88]], "elements": ["O", "O", "O", "Sn", "Sn", "Sn", "Sn", "Sn", "Sn", "O", "O", "O", "O", "O", "O", "O", "O", "O", "O", "O", "O", "Sn", "Sn", "Sn", "Sn", "Sn", "Sn", "O", "O", "O", "O", "O", "O", "O", "O", "O", "O", "O", "O", "Sn", "Sn", "Sn", "Sn", "Sn", "Sn", "O", "O", "O", "O", "O", "O", "O", "O", "O", "Pd", "Pd", "Pd", "Pd", "Pd", "Pd", "Pd", "Pd", "Pd", "Pd", "Pd", "Pd", "Pd", "Pd", "Pd", "Pd", "Pd", "Pd", "Pd", "Pd", "Pd", "Pd", "Pd", "Pd", "Pd", "Pd", "Pd", "Pd", "Pd", "Pd", "Pd", "Pd", "Pd", "Pd", "Pd", "Pd", "Pd", "Pd", "Pd", "Pd"], "positions_angstrom": [[-10.069, -3.197, 5.5], [-3.357, -0.0, 5.5], [-3.357, -3.197, 5.5], [-6.712, -3.198, 6.886], [-0.0, -0.0, 6.886], [-6.712, -0.0, 6.886], [-10.068, -1.599, 6.672], [-3.356, 1.599, 6.672], [-3.356, -1.599, 6.672], [-5.468, -4.796, 6.657], [-5.468, 1.598, 6.657], [-5.468, -1.599, 6.657], [-7.956, -1.599, 6.657], [-7.956, -4.796, 6.657], [-7.956, 1.598, 6.657], [-10.067, -3.198, 8.12], [-3.355, -0.0, 8.12], [-10.067, -0.0, 8.12], [-6.712, -3.197, 8.879], [-0.0, -0.0, 8.879], [-6.712, -0.0, 8.879], [-10.068, -3.197, 10.178], [-3.356, 0.0, 10.178], [-3.356, -3.197, 10.178], [-6.712, -1.599, 10.178], [-6.712, -4.796, 10.178], [-6.712, 1.599, 10.178], [-8.764, -1.599, 10.178], [-8.764, -4.796, 10.178], [-2.052, -1.599, 10.178], [-11.371, -1.599, 10.178], [-4.66, 1.599, 10.178], [-4.66, -1.599, 10.178], [-6.711, -3.197, 11.521], [-0.003, -0.008, 11.526], [-6.705, 0.008, 11.525], [-10.089, -3.177, 12.221], [-3.357, 0.006, 12.208], [-3.334, -3.213, 12.216], [-6.709, -3.196, 13.603], [-0.034, 0.016, 13.602], [-6.672, -0.013, 13.602], [-10.064, -1.594, 13.525], [-3.367, 1.617, 13.483], [-3.338, -1.609, 13.472], [-5.408, -4.807, 13.575], [-5.421, 1.628, 13.643], [-5.39, -1.617, 13.488], [-8.008, -1.584, 13.578], [-8.029, -4.774, 13.483], [-7.995, 1.574, 13.62], [-10.067, -3.205, 14.813], [-3.353, -0.002, 14.715], [-3.329, -3.173, 14.8], [-8.709, -1.328, 16.662], [-11.454, -1.991, 16.64], [-12.104, -4.537, 16.611], [-13.44, -0.041, 16.339], [-14.037, -2.638, 16.331], [-8.059, 1.241, 16.596], [-16.056, -0.699, 16.658], [-16.793, -3.259, 16.707], [-10.838, 0.572, 16.642], [-12.831, 2.55, 16.345], [-7.489, -0.213, 18.855], [-10.201, -0.866, 18.912], [-10.876, -3.423, 18.906], [-12.215, 1.067, 18.791], [-12.898, -1.479, 18.813], [-13.572, -4.029, 18.84], [-14.863, 0.424, 18.871], [-15.55, -2.126, 18.84], [-9.535, 1.697, 18.9], [-18.271, -2.783, 18.876], [-6.33, 0.861, 21.133], [-9.014, 0.221, 21.133], [-9.686, -2.337, 21.133], [-11.028, 2.14, 21.133], [-11.699, -0.418, 21.133], [-12.37, -2.976, 21.133], [-13.713, 1.5, 21.133], [-14.384, -1.058, 21.133], [-15.055, -3.616, 21.133], [-17.068, -1.697, 21.133], [-8.567, -1.271, 23.38], [-11.252, -1.91, 23.38], [-11.923, -4.468, 23.38], [-13.265, 0.008, 23.38], [-13.936, -2.55, 23.38], [-7.896, 1.287, 23.38], [-15.95, -0.632, 23.38], [-16.621, -3.19, 23.38], [-10.58, 0.647, 23.38], [-12.594, 2.566, 23.38]]}, "structure_relaxed_by_DFT": {"cell_angstrom": [[-6.712, 3.197, 0.0], [-6.712, -6.395, 0.0], [0.0, 0.0, 28.88]], "elements": ["O", "O", "O", "Sn", "Sn", "Sn", "Sn", "Sn", "Sn", "O", "O", "O", "O", "O", "O", "O", "O", "O", "O", "O", "O", "Sn", "Sn", "Sn", "Sn", "Sn", "Sn", "O", "O", "O", "O", "O", "O", "O", "O", "O", "O", "O", "O", "Sn", "Sn", "Sn", "Sn", "Sn", "Sn", "O", "O", "O", "O", "O", "O", "O", "O", "O", "Pd", "Pd", "Pd", "Pd", "Pd", "Pd", "Pd", "Pd", "Pd", "Pd", "Pd", "Pd", "Pd", "Pd", "Pd", "Pd", "Pd", "Pd", "Pd", "Pd", "Pd", "Pd", "Pd", "Pd", "Pd", "Pd", "Pd", "Pd", "Pd", "Pd", "Pd", "Pd", "Pd", "Pd", "Pd", "Pd", "Pd", "Pd", "Pd", "Pd"], "positions_angstrom": [[-10.069, -3.197, 5.5], [-3.357, 0.0, 5.5], [-3.357, -3.197, 5.5], [-6.712, -3.198, 6.886], [-0.0, -0.0, 6.886], [-6.712, -0.0, 6.886], [-10.068, -1.599, 6.672], [-3.356, 1.599, 6.672], [-3.356, -1.599, 6.672], [-5.468, -4.796, 6.657], [-5.468, 1.598, 6.657], [-5.468, -1.599, 6.657], [-7.956, -1.599, 6.657], [-7.956, -4.796, 6.657], [-7.956, 1.598, 6.657], [-10.067, -3.198, 8.12], [-3.355, -0.0, 8.12], [-10.067, -0.0, 8.12], [-6.712, -3.197, 8.879], [-0.0, 0.0, 8.879], [-6.712, 0.0, 8.879], [-10.068, -3.197, 10.178], [-3.356, 0.0, 10.178], [-3.356, -3.197, 10.178], [-6.712, -1.599, 10.178], [-6.712, -4.796, 10.178], [-6.712, 1.599, 10.178], [-8.764, -1.599, 10.178], [-8.764, -4.796, 10.178], [-2.052, -1.599, 10.178], [-11.371, -1.599, 10.178], [-4.66, 1.599, 10.178], [-4.66, -1.599, 10.178], [-6.71, -3.198, 11.5], [-0.0, -0.006, 11.511], [-6.704, 0.006, 11.512], [-10.09, -3.179, 12.2], [-3.36, 0.003, 12.186], [-3.344, -3.213, 12.198], [-6.716, -3.197, 13.599], [-0.034, 0.016, 13.61], [-6.678, -0.016, 13.614], [-10.066, -1.595, 13.506], [-3.37, 1.614, 13.462], [-3.342, -1.61, 13.456], [-5.403, -4.804, 13.564], [-5.418, 1.625, 13.608], [-5.387, -1.624, 13.472], [-8.02, -1.588, 13.546], [-8.039, -4.775, 13.459], [-8.003, 1.575, 13.584], [-10.094, -3.203, 14.787], [-3.359, -0.002, 14.688], [-3.287, -3.178, 14.786], [-8.738, -1.321, 16.596], [-11.483, -1.973, 16.576], [-12.119, -4.523, 16.565], [-13.472, -0.036, 16.312], [-14.058, -2.644, 16.284], [-8.09, 1.241, 16.549], [-16.071, -0.705, 16.617], [-16.805, -3.253, 16.67], [-10.887, 0.593, 16.592], [-12.861, 2.567, 16.3], [-7.503, -0.209, 18.803], [-10.21, -0.868, 18.842], [-10.879, -3.419, 18.841], [-12.231, 1.074, 18.746], [-12.906, -1.481, 18.752], [-13.58, -4.032, 18.786], [-14.871, 0.433, 18.811], [-15.554, -2.127, 18.788], [-9.545, 1.686, 18.844], [-18.282, -2.777, 18.823], [-6.318, 0.858, 21.064], [-9.002, 0.218, 21.064], [-9.674, -2.34, 21.064], [-11.016, 2.136, 21.064], [-11.687, -0.422, 21.064], [-12.358, -2.979, 21.064], [-13.701, 1.497, 21.064], [-14.372, -1.061, 21.064], [-15.043, -3.619, 21.064], [-17.056, -1.7, 21.064], [-8.555, -1.274, 23.311], [-11.24, -1.914, 23.311], [-11.911, -4.472, 23.311], [-13.253, 0.005, 23.311], [-13.924, -2.553, 23.311], [-7.884, 1.284, 23.311], [-15.938, -0.635, 23.311], [-16.609, -3.193, 23.311], [-10.568, 0.644, 23.311], [-12.582, 2.563, 23.311]]}, "run_times": ["search of a film's placings with PET-MAD (94 atoms): 50 s on 16 vCPUs (Intel Xeon).", "r²SCAN+rVV10 relaxation of a slab, 5 runs (40 to 94 atoms): 32 to 207 s each on 16 vCPUs (AMD EPYC, Intel Xeon).", "r²SCAN+rVV10 levels of a slab (94 atoms): 89 s on 16 vCPUs (AMD EPYC)."]}